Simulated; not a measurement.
{"formula": "Nb4WIr5", "space_group": "P4/mmm", "property": "orbital make-up of the electronic states", "method": {"name": "r²SCAN, with Löwdin's projections of the states", "program": "our DFT code", "known_error": "In our tests on 61 crystals, our DFT code and VASP agreed within 0.05 eV on a centre and 1 point on a share nine times in ten, but another choice of orbitals often changes a share by 10 to 60% of itself, and typically moves a centre by 0.1 eV, or by 0.3 for an early metal's d and 0.7 for a metal's p."}, "notes": ["Our DFT code projects the states on free atoms' orbitals, made orthogonal by Löwdin's method, and our own script averages over energy, so counts and shares are approximate.", "A shell's centre is the mean energy of the middle 80% of its filled states, over all its element's atoms, and its marks are the means around their 10% and 90% points. Its count includes its share of the bonds, so a formally empty shell has one too.", "Energies are from the Fermi level, and states are counted down to −12 eV, or −17 for Nb 4d and W 5d. A shell may have gaps between its marks, so its centre is a mean and needn't be a level. Weight in a distant band can pull a mark far out, and the centre too.", "Densities of states are of both spins, and are converged to about 5%, except beside narrow peaks and in dips. Those at the Fermi level are averaged over about 0.1 eV, so beside a steep edge they take in its tail.", "The rest of the states lies in shells that aren't named, such as most elements' outer s, or in no orbital, as between the atoms. Most metals' empty p shells aren't projected on, so their neighbours' counts and shares take in part of that weight.", "These states are calculated without spin–orbit coupling, which would split Ir 5d and W 5d."], "values": {"filled_shells": {"Nb 4d": {"electrons_per_atom": 4.2, "centre_eV": -2.68, "lower_mark_eV": -5.5, "upper_mark_eV": -0.4}, "W 5d": {"electrons_per_atom": 4.8, "centre_eV": -3.24, "lower_mark_eV": -6.1, "upper_mark_eV": -0.6}, "Ir 5d": {"electrons_per_atom": 7.9, "centre_eV": -3.29, "lower_mark_eV": -5.4, "upper_mark_eV": -1.1}}, "states_at_the_fermi_level_per_eV_per_atom": 0.74, "mean_states_per_eV_per_atom_in_ranges_from_the_fermi_level": {"−1.5 to 0 eV": 0.99, "−0.3 to 0 eV": 0.8, "0 to 0.3 eV": 0.7, "0 to 1.5 eV": 0.54}, "shares_at_the_fermi_level_percent": {"Nb 4d": 50, "Ir 5d": 27, "W 5d": 10, "the rest": 13}, "states_at_the_fermi_level_per_eV_per_atom_of_its_element": {"Nb 4d": 0.92, "W 5d": 0.76, "Ir 5d": 0.4}}, "structure": {"cell": {"a": 2.836, "c": 19.445}, "sites": [["Nb", "2g", 0, 0, 0.1998], ["Nb", "2g", 0, 0, 0.3998], ["W", "1a", 0, 0, 0], ["Ir", "1d", 0.5, 0.5, 0.5], ["Ir", "2h", 0.5, 0.5, 0.0957], ["Ir", "2h", 0.5, 0.5, 0.2997]], "relaxed_in": "r²SCAN", "starting_structure": "a calculated one from the Alexandria database"}, "ground_state": {"method": "r²SCAN", "program": "our DFT code", "energy_above_hull_meV_per_atom": 25, "magnetic_order": "none"}, "notes_on_the_results": {"notes": ["Within 1.5 eV of the Fermi level the density of states, per eV and atom and averaged over about 0.1 eV, is highest (1.17) at −0.95 eV. Within 1.5 eV of the Fermi level it is lowest (0.35) at +0.95 eV."]}, "run_times": {"this_property": ["Our DFT code, r²SCAN single point with density of states (10 atoms, 432 k-points, 2,116-point k-mesh for the density of states): 22 s on 16 vCPUs (AMD EPYC)."]}}